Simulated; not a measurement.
{"formula": "SrBiSe2F", "space_group": "P4/nmm", "property": "surface energy and band edges", "of": {"face": "(1 1 1)", "termination": "half a plane of F, with Se at 0.30 Å beneath it as cut"}, "method": {"name": "r²SCAN+rVV10 on a slab, with HSE06 for the band edges that are marked so", "program": "dft", "known_error": "In our tests on ten faces, ionisation energies were on average 0.4 eV off in HSE06 and 0.8 in r²SCAN, and up to 1.1 and 1.7 too low (MgO), and seven faces' affinities 0.3 and 0.4 eV off on average, and up to 0.9 and 1.2; the surface energy is untested."}, "notes": ["Layers, chains or molecules can stay where the learned potential left them, with forces under the limit, so the outer atoms' moves are unsure.", "The cut leaves half of one plane on each side, and a face that ends in a whole plane can have very different values.", "The cut breaks 4.6 Bi–Se (2.96 Å), 4.6 Sr–F (2.49 Å) and 4.6 Sr–Se (3.21 Å) bonds per nm², besides 2.3 Bi–Se (3.44 Å) contacts, for the two new faces together.", "The slab is bare and stoichiometric. A learned potential (PET-OMat) chose its cut and starting positions, from which r²SCAN+rVV10 relaxed it, with its middle held. A reconstruction may have been missed.", "The remaining notes are on the crystal's structure and ground state.", "The ground state's two gaps alone don't show whether spin–orbit coupling has inverted the bands.", "Without spin–orbit coupling, the gap in r²SCAN+rVV10 of a compound of Pb, Bi or Po can be far wider than the real one, as it is in PbTe and Bi₂Te₃.", "With spin–orbit coupling a gap in r²SCAN+rVV10 is usually too narrow, unless the bands are inverted, so it needn't be nearer the real one than the gap without."], "caution": "Some of these results are doubtful; see the notes after them.", "structure": {"origin_choice": 2, "cell": {"a": 4.143, "c": 14.498}, "sites": [["Sr", "2c", 0.25, 0.25, 0.0959], ["Bi", "2c", 0.25, 0.25, 0.6334], ["Se", "2c", 0.25, 0.25, 0.396], ["Se", "2c", 0.25, 0.25, 0.8141], ["F", "2a", 0.75, 0.25, 0]], "relaxed_in": "r²SCAN+rVV10", "starting_structure": "a calculated one, made by putting other elements into a structure from the Materials Project or the Crystallography Open Database and relaxing it with the learned potential PET-OMat", "slab": {"atoms": 60, "thickness_A": 17.2, "surface_cell": {"a": 5.86, "b": 15.08, "gamma": 78.8}}}, "values": {"surface_energy_J_per_m2": 0.58, "ionisation_energy_eV": 5.16, "electron_affinity_eV": 4.31, "ionisation_energy_hse06_eV": 5.27, "electron_affinity_hse06_eV": 4.26, "gap_at_face_eV": 0.84, "tensile_surface_stress_averaged_over_directions_N_per_m": 0.2, "outer_atoms_move_out_from_slab_middle_A": {"F": -0.25}}, "ground_state": {"method": "r²SCAN+rVV10", "program": "dft", "energy_above_hull_meV_per_atom": 7, "magnetic_order": "none"}, "notes_on_the_results": {"notes": ["The final run, on a finer mesh than the relaxation's, leaves forces of up to 0.12 eV/Å, so the moves are rough.", "The values leave out spin–orbit coupling, which takes the crystal's gap from 0.84 to 0.36 eV, and can move both band edges. If it inverts the bands, the real face may have states that cross the gap.", "Another cut of this face, which the learned potential puts about as low or lower, wasn't calculated to the end or failed a check."]}, "run_times": {"this_property": ["The learned potential PET-OMat, first guess at the structure, which DFT may not use (10 atoms): 8 s on 4 vCPUs (AMD EPYC).", "The learned potential PET-OMat, screening and relaxations of candidate slabs, 3 runs (at most 128 atoms): from 70 s (1 face) to 7.9 min (14 faces) on 16 vCPUs (AMD EPYC), summing to 10 min.", "r²SCAN+rVV10 relaxation in a fixed cell (10 atoms, 36 k-points, cell with vacuum, 5 steps): 26 s on 4 vCPUs (Intel Xeon Platinum 8488C).", "r²SCAN+rVV10 relaxation in a fixed cell, 8 runs (cell with vacuum): from 13 s (20 atoms, 36 k-points, 2 steps) to 2.6 min (60 atoms, 8 k-points, 6 steps) on 16 vCPUs (AMD EPYC), summing to 12 min.", "r²SCAN+rVV10 single point, 6 runs: from 8 s (10 atoms, 16 k-points, cell with vacuum) to 24 s (10 atoms, 130 k-points) on 4 vCPUs, summing to 2.0 min.", "r²SCAN+rVV10 single point, 10 runs (cell with vacuum): from 20 s (40 atoms, 6 k-points) to 63 s (60 atoms, 10 k-points) on 16 vCPUs (AMD EPYC), summing to 6.6 min.", "r²SCAN+rVV10 single point with band energies, 4 runs (cell with vacuum): from 20 s (20 atoms, 49 k-points, bands at 23 k-points) to 2.6 min (60 atoms, 10 k-points, bands at 22 k-points) on 16 vCPUs (AMD EPYC), summing to 6.4 min.", "r²SCAN+rVV10 single point with band energies (10 atoms, 98 k-points, bands at 1 k-point): 11 s on 4 vCPUs (AMD EPYC).", "HSE06 single point with band energies (10 atoms, 98 k-points, bands at 2 k-points): 44 s on 16 vCPUs (AMD EPYC).", "HSE06 single point, 4 runs (cell with vacuum): from 16 s (10 atoms, 16 k-points) to 3.4 min (40 atoms, 6 k-points) on 16 vCPUs (AMD EPYC), summing to 9.4 min.", "Together these used 12 vCPU-hours.", "These runs were for 5 cuts of its faces together."]}}